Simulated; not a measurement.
{"formula": "C12H12F4O8Zn", "space_group": "P-1", "property": "dielectric response", "method": {"name": "r²SCAN perturbation theory for the field, and r²SCAN+rVV10 finite displacements for the vibrations, at 0 K", "program": "dft"}, "notes": ["Harmonic stretches of bonds to H lie several per cent above the real ones.", "Any group that turns in the real crystal, and would add to the static permittivity, is held here in one orientation.", "The indices and the reflectance, at normal incidence, hold well below the gap and above the vibrations, and the polarisability is by Clausius and Mossotti's relation. A single permittivity is a mean over directions, and the single index and the reflectance follow from the mean electronic permittivity. The principal indices are listed lowest first, and the birefringence is their spread.", "Tensors have x along a and y in the plane of a and b, and a Born tensor is that of the atom at its site's listed position, with a row for each direction of the field. An element's sites are numbered in the structure's order.", "The listed frequencies are harmonic, at Γ and transverse, with each degenerate set given once. Stability away from Γ wasn't calculated.", "The remaining notes are on the crystal's structure and ground state.", "The gap in r²SCAN+rVV10 is typically 20 to 30% too narrow, by our tests."], "values": {"static_permittivity": 3.55, "electronic_permittivity": 2.49, "ionic_permittivity": 1.06, "refractive_index": 1.58, "principal_refractive_indices": [1.472, 1.575, 1.682], "birefringence": 0.21, "reflectance_below_the_gap": 0.05, "electronic_polarisability_Å3_per_formula_unit": 28.0, "static_permittivity_tensor": [[3.46, -0.1, -0.58], [-0.1, 3.52, 0.1], [-0.58, 0.1, 3.68]], "electronic_permittivity_tensor": [[2.46, -0.09, -0.32], [-0.09, 2.48, 0.01], [-0.32, 0.01, 2.53]], "born_charges_e": [{"site": "Zn", "mean": 2.23, "tensor": [[2.1, -0.58, -0.21], [-0.44, 2.17, 0.14], [-0.3, 0.07, 2.41]]}, {"site": "H1", "mean": 0.06, "tensor": [[0.09, 0.04, -0.02], [0.01, 0.07, -0.05], [-0.05, 0.04, 0.03]]}, {"site": "H2", "mean": -0.02, "tensor": [[-0.03, 0.05, 0.09], [0.03, 0.09, -0.02], [0.08, -0.06, -0.1]]}, {"site": "H3", "mean": 0.76, "tensor": [[0.71, -0.16, -0.61], [-0.02, 0.32, 0.16], [-0.62, 0.41, 1.25]]}, {"site": "H4", "mean": 0.01, "tensor": [[0.07, 0.02, 0.07], [0.06, -0.05, -0.08], [0.05, -0.06, 0.02]]}, {"site": "H5", "mean": -0.02, "tensor": [[0.03, 0, -0.11], [0.06, 0.05, 0.12], [-0.09, 0.01, -0.14]]}, {"site": "H6", "mean": 0.69, "tensor": [[1.05, 0.42, -0.11], [0.73, 0.63, 0.04], [0.11, 0.16, 0.38]]}, {"site": "C1", "mean": 0.58, "tensor": [[0.41, -0.01, 0.14], [-0.18, 0.31, -0.28], [0.27, -0.16, 1.01]]}, {"site": "C2", "mean": 1.87, "tensor": [[1.63, 0.63, -1.0], [0.37, 2.21, 0.68], [-1.0, 0.8, 1.78]]}, {"site": "C3", "mean": 0.53, "tensor": [[0.14, -0.03, 0.02], [0.07, 1.14, -0.1], [-0.1, -0.15, 0.31]]}, {"site": "C4", "mean": -0.35, "tensor": [[-0.41, 0.03, 0.35], [0.11, -0.15, -0.12], [0.38, -0.1, -0.48]]}, {"site": "C5", "mean": 0.66, "tensor": [[0.74, -0.43, -0.07], [-0.87, 1.11, 0.3], [0.02, -0.19, 0.14]]}, {"site": "C6", "mean": 0.68, "tensor": [[0.13, -0.15, 0.03], [0.25, 0.92, -1.01], [-0.16, -0.45, 0.97]]}, {"site": "O1", "mean": -1.36, "tensor": [[-1.42, -0.6, 0.73], [-0.45, -1.28, 0.05], [0.61, -0.03, -1.37]]}, {"site": "O2", "mean": -1.21, "tensor": [[-1.0, 0.12, 0.16], [-0.04, -0.88, 0.2], [0.18, -0.07, -1.74]]}, {"site": "O3", "mean": -1.52, "tensor": [[-1.31, -0.07, 0.42], [-0.07, -1.91, -0.78], [0.5, -0.94, -1.34]]}, {"site": "O4", "mean": -1.15, "tensor": [[-1.07, -0.2, -0.08], [-0.44, -1.53, 0.07], [-0.21, 0.09, -0.86]]}, {"site": "F1", "mean": -0.68, "tensor": [[-0.6, 0.63, 0.02], [0.63, -1.19, 0.02], [0.06, 0, -0.25]]}, {"site": "F2", "mean": -0.65, "tensor": [[-0.19, 0.01, 0.07], [-0.02, -0.95, 0.72], [0.12, 0.67, -0.81]]}], "infrared_active_frequencies_cm-1": [61, 85, 110, 133, 142, 147, 159, 178, 188, 214, 241, 249, 260, 310, 319, 334, 364, 429, 455, 501, 569, 615, 668, 743, 791, 877, 889, 898, 918, 1002, 1021, 1036, 1066, 1109, 1245, 1260, 1277, 1359, 1364, 1376, 1391, 1460, 1468, 1473, 1484, 1489, 1504, 1619, 2994, 3027, 3051, 3083, 3114, 3154], "permittivity_that_each_adds": [0.05, 0.04, 0.0, 0.08, 0.01, 0.01, 0.03, 0.13, 0.07, 0.07, 0.0, 0.04, 0.1, 0.02, 0.0, 0.0, 0.02, 0.01, 0.0, 0.02, 0.0, 0.0, 0.0, 0.04, 0.01, 0.02, 0.0, 0.0, 0.02, 0.02, 0.02, 0.01, 0.01, 0.0, 0.0, 0.0, 0.0, 0.02, 0.0, 0.04, 0.0, 0.0, 0.0, 0.01, 0.0, 0.0, 0.0, 0.03, 0.03, 0.0, 0.0, 0.0, 0.0, 0.02], "other_optical_frequencies_cm-1": [48, 68, 87, 114, 120, 125, 167, 192, 205, 227, 245, 254, 306, 309, 340, 375, 418, 437, 446, 502, 520, 566, 677, 767, 784, 846, 881, 889, 941, 1005, 1035, 1049, 1074, 1111, 1136, 1246, 1273, 1351, 1381, 1390, 1411, 1461, 1483, 1485, 1504, 1592, 1632, 1674, 2992, 3026, 3049, 3083, 3114, 3146], "highest_polar_longitudinal_frequency_cm-1": 3194}, "structure": {"cell": {"a": 4.99, "b": 8.788, "c": 9.176, "alpha": 116.73, "beta": 97.67, "gamma": 93.47}, "sites": [["Zn", "1a", 0, 0, 0], ["H", "2i", 0.0239, 0.2919, 0.7872], ["H", "2i", 0.1002, 0.0764, 0.6997], ["H", "2i", 0.0939, 0.2974, 0.043], ["H", "2i", 0.3904, 0.7977, 0.1329], ["H", "2i", 0.3979, 0.9267, 0.3489], ["H", "2i", 0.4829, 0.0779, 0.1873], ["C", "2i", 0.0056, 0.1718, 0.7955], ["C", "2i", 0.1961, 0.6723, 0.7674], ["C", "2i", 0.2906, 0.8941, 0.2245], ["C", "2i", 0.3505, 0.583, 0.6289], ["C", "2i", 0.3704, 0.6362, 0.5087], ["C", "2i", 0.4835, 0.4443, 0.6169], ["O", "2i", 0.0459, 0.5819, 0.8042], ["O", "2i", 0.1554, 0.197, 0.9521], ["O", "2i", 0.2333, 0.8362, 0.8364], ["O", "2i", 0.2976, 0.0452, 0.2013], ["F", "2i", 0.2401, 0.7651, 0.5091], ["F", "2i", 0.4839, 0.3909, 0.7318]], "relaxed_in": "r²SCAN+rVV10", "starting_structure": "a measured one from the Crystallography Open Database"}, "ground_state": {"method": "r²SCAN+rVV10", "program": "dft", "energy_above_hull_meV_per_atom": 269, "magnetic_order": "none"}, "notes_on_the_results": {"notes": ["Of the 1.06 that the ions add to the mean permittivity, 0.13 comes from the vibration at 178 cm⁻¹ (kinetic energy 38% O, 31% Zn, 15% F and 13% C) and 0.10 from that at 260 cm⁻¹ (44% O, 33% C and 13% F). The polar vibrations' mean frequency, weighted by what each adds and taken over inverse squares, is 209 cm⁻¹. That leaves out those under 85 cm⁻¹, which together add only 0.05.", "The lowest optical vibration's kinetic energy is 60% F, 22% C and 17% O, and the highest one's 93% H.", "The structure's symmetry forbids piezoelectricity.", "The remaining notes are on the crystal's structure and ground state.", "Its volume ends 6% smaller than in the measured structure from which it began. The calculation leaves out thermal and zero-point expansion."], "on_the_method": {"known_error": "In our tests against measurements, in r²SCAN, electronic permittivities of main-group and closed-shell compounds were typically 4% too high (65 crystals), and static ones under 20 were 4% off (85, mostly measured at room temperature), but no tested crystal was molecular or hydrogen-bonded."}}, "run_times": {"this_property": ["r²SCAN+rVV10 finite-difference Γ-point phonons with their ground state (37 atoms, 36 k-points): 5.5 min on 16 vCPUs (AMD EPYC).", "r²SCAN DFPT permittivity and Born charges with their ground state (37 atoms, 36 k-points, further k-points of its own for the field's response): 37 s on 16 vCPUs (Intel Xeon).", "Together these used 98 vCPU-minutes."]}}